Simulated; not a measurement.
{"material": "amorphous Ti₀.₇Hf₀.₃O₂ on Si", "family": "amorphous insulators on silicon, germanium and other cubic channels", "design": {"channel": "Si", "host": "Ti", "guest": "Hf", "share": 0.3, "nitrogen": 0}, "what": "one periodic stack of amorphous Ti₀.₇Hf₀.₃O₂ and Si(001), with two interfaces", "formula": "Hf11Ti26O90Si88", "method": "A stack is periodic, with two abrupt interfaces on Si(001), and has no native oxide, interlayer, hydrogen or fixed charge. The insulator has just enough extra anions to take the electrons of the faces' cut bonds. The insulator was melted and quenched between the faces by the learned potential PET-MAD, with every mass set to 25 u, under restraints that keep the channel whole, its back bonds free of anions, the anions apart and the film unpolarised. Then r²SCAN relaxed it for up to about eight steps at one k-point, with the channel's inner planes held, and lined up the two sides by the potentials at their atoms. The insulator's edges are medians over 6 cells of the glass alone, which PET-MAD quenched and r²SCAN relaxed. They are from PBE0 with 1/ε∞ of exact exchange, in one snapshot of PET-MAD's zero-point and 300 K vibrations. The channel's edges are HSE06's at r²SCAN's lattice, with the valence edge raised as spin–orbit coupling raises r²SCAN's. The code is our DFT code, but for the channel's lattice and spin–orbit shift and the glass's ε∞, which are VASP's.", "check_against_measurements": {"summary": "This method failed its check, against internal photoemission from one group on 12 channels and photoemission from seven groups on silicon. Between channels, a change in the insulator's conduction edge over the channel's valence edge was 0.68 eV off (root mean square), where 0.5 was allowed and predicting no change gives 0.70. A change of insulator was 0.69 eV off for electrons, against 0.64, and 0.87 for holes, against 0.92. Without silica, both were about twice as far off as predicting no change. Against internal photoemission, the conduction edges of insulators other than silica lay 0.5 eV too low on silicon, on average, and 0.5 eV too high on germanium. Barriers for holes were 0.7 eV too high on average, and Al₂O₃'s and HfO₂'s on silicon 0.9 to 2.3 eV too high. Nine of the alloy channels weren't compared, SiGe among them. The channel's gap, which the barrier for electrons subtracts, is unchecked, as are the density, the permittivity and the bonds.", "properties": {}}, "caveats": ["The potential feels no long-range field, and it sets where the ions near the interface end up, and so the interface's dipole. Melting eight pairs again in r²SCAN moved their mean barriers by up to 0.7 eV, and the standard errors leave that out.", "A stack has a gap if r²SCAN gives it over 0.3 eV at its one k-point. The others are averaged in, and the mean is unsound if they are the majority.", "By our own rule, a cell is partly crystallised if its cations' strongest Bragg peak is over half a perfect crystal's. Glassy ones have 0.15 to 0.4 of it, and some lie between.", "The hybrid's gaps of these glasses can miss those of real films by about 2 eV either way. Silica's is 9.9 eV against a measured 8.9 (Afanas'ev and Stesmans, 2000)."], "against_photoemission": "This very pair wasn't compared. In the check's TiO₂ on Si, the barrier for holes is 1.13 eV above one group's measured value. This design may miss by another amount.", "this_stack": {"electron_barrier_ev": 0.639, "hole_barrier_ev": 3.16, "r2scan_gap_at_one_k_point_ev": 0.752}, "mean_of_all_stacks": {"electron_barrier_ev": 0.299, "hole_barrier_ev": 3.501, "percent_with_a_gap": 60.0}, "partly_crystallised": false, "strongest_bragg_peak_of_the_cations": 0.179, "mean_atom_of_the_channel_faces": {"bonds_to_insulator_anions": 1.938, "bonds_to_insulator_cations": 0.0, "bonds_along_the_face": 0.0, "share_with_under_four_bonds": 0.062}, "largest_force_left_ev_angstrom": 0.155, "quench_ps": 14.7, "structure_from_learned_potential": {"lattice_angstrom": [[10.88, 0.0, 0.0], [0.0, 10.88, 0.0], [0.0, 0.0, 29.877]], "sites_fractional": [["Si", 0.0389, 0.0328, 0.4399], ["Si", 0.2297, 0.2385, 0.4576], ["Si", 0.991, 0.4732, 0.4544], ["Si", 0.29, 0.7655, 0.4572], ["Si", 0.4895, 0.9801, 0.4565], ["Si", 0.7805, 0.2707, 0.4561], ["Si", 0.5271, 0.5317, 0.4543], ["Si", 0.7393, 0.7344, 0.4608], ["Si", 0.13, 0.3732, 0.4077], ["Si", 0.3791, 0.1287, 0.4142], ["Si", 0.1366, 0.8645, 0.4115], ["Si", 0.385, 0.6297, 0.4071], ["Si", 0.6307, 0.3768, 0.4127], ["Si", 0.8755, 0.1301, 0.4069], ["Si", 0.6328, 0.874, 0.412], ["Si", 0.8799, 0.6254, 0.4139], ["Si", 0.0043, 0.2529, 0.362], ["Si", 0.254, 0.0047, 0.3658], ["Si", 0.0003, 0.7492, 0.3661], ["Si", 0.254, 0.5029, 0.3643], ["Si", 0.5019, 0.2525, 0.3667], ["Si", 0.7504, 0.9989, 0.3646], ["Si", 0.5074, 0.756, 0.3631], ["Si", 0.7533, 0.5028, 0.3657], ["Si", 0.125, 0.125, 0.3186], ["Si", 0.375, 0.375, 0.3186], ["Si", 0.125, 0.625, 0.3186], ["Si", 0.375, 0.875, 0.3186], ["Si", 0.625, 0.125, 0.3186], ["Si", 0.875, 0.375, 0.3186], ["Si", 0.625, 0.625, 0.3186], ["Si", 0.875, 0.875, 0.3186], ["Si", 0.0, 0.0, 0.2731], ["Si", 0.25, 0.25, 0.2731], ["Si", 0.0, 0.5, 0.2731], ["Si", 0.25, 0.75, 0.2731], ["Si", 0.5, 0.0, 0.2731], ["Si", 0.75, 0.25, 0.2731], ["Si", 0.5, 0.5, 0.2731], ["Si", 0.75, 0.75, 0.2731], ["Si", 0.125, 0.375, 0.2276], ["Si", 0.375, 0.125, 0.2276], ["Si", 0.125, 0.875, 0.2276], ["Si", 0.375, 0.625, 0.2276], ["Si", 0.625, 0.375, 0.2276], ["Si", 0.875, 0.125, 0.2276], ["Si", 0.625, 0.875, 0.2276], ["Si", 0.875, 0.625, 0.2276], ["Si", 0.0, 0.25, 0.1821], ["Si", 0.25, 0.0, 0.1821], ["Si", 0.0, 0.75, 0.1821], ["Si", 0.25, 0.5, 0.1821], ["Si", 0.5, 0.25, 0.1821], ["Si", 0.75, 0.0, 0.1821], ["Si", 0.5, 0.75, 0.1821], ["Si", 0.75, 0.5, 0.1821], ["Si", 0.125, 0.125, 0.1366], ["Si", 0.375, 0.375, 0.1366], ["Si", 0.125, 0.625, 0.1366], ["Si", 0.375, 0.875, 0.1366], ["Si", 0.625, 0.125, 0.1366], ["Si", 0.875, 0.375, 0.1366], ["Si", 0.625, 0.625, 0.1366], ["Si", 0.875, 0.875, 0.1366], ["Si", 0.9983, 0.0034, 0.0911], ["Si", 0.2447, 0.2508, 0.0924], ["Si", 0.9964, 0.5054, 0.09], ["Si", 0.2493, 0.7475, 0.0897], ["Si", 0.5014, 0.0015, 0.091], ["Si", 0.7462, 0.2495, 0.0904], ["Si", 0.4992, 0.5024, 0.0896], ["Si", 0.748, 0.7491, 0.0894], ["Si", 0.1201, 0.3741, 0.0468], ["Si", 0.368, 0.1248, 0.0484], ["Si", 0.1208, 0.8763, 0.0464], ["Si", 0.3735, 0.6235, 0.0417], ["Si", 0.619, 0.3714, 0.0442], ["Si", 0.8704, 0.1237, 0.0447], ["Si", 0.6257, 0.879, 0.0439], ["Si", 0.8691, 0.6246, 0.0412], ["Si", 0.975, 0.2695, 0.0015], ["Si", 0.2667, 0.9809, 0.0024], ["Si", 0.9763, 0.7791, 0.9997], ["Si", 0.2631, 0.4715, 0.9998], ["Si", 0.4664, 0.2647, 0.0017], ["Si", 0.7678, 0.9839, 0.9959], ["Si", 0.4787, 0.7779, 0.9994], ["Si", 0.7612, 0.4719, 0.9971], ["Ti", 0.653, 0.8774, 0.7183], ["O", 0.0338, 0.7415, 0.5282], ["Ti", 0.1395, 0.3274, 0.7548], ["O", 0.5495, 0.3892, 0.7732], ["O", 0.7711, 0.1994, 0.7273], ["O", 0.1266, 0.1995, 0.7135], ["Ti", 0.8627, 0.3902, 0.6992], ["Ti", 0.0388, 0.8666, 0.6655], ["O", 0.3732, 0.8524, 0.821], ["O", 0.5117, 0.7846, 0.6978], ["O", 0.243, 0.2323, 0.889], ["O", 0.4057, 0.679, 0.6328], ["O", 0.5262, 0.6248, 0.7685], ["O", 0.3177, 0.6393, 0.804], ["O", 0.7502, 0.4738, 0.729], ["Ti", 0.8454, 0.2465, 0.6089], ["O", 0.4273, 0.4399, 0.697], ["O", 0.2802, 0.5155, 0.5688], ["Ti", 0.6089, 0.3793, 0.6233], ["O", 0.0353, 0.2142, 0.9562], ["O", 0.3859, 0.3999, 0.8317], ["Ti", 0.2332, 0.7337, 0.8428], ["O", 0.3207, 0.2906, 0.7596], ["O", 0.4807, 0.974, 0.8892], ["O", 0.1909, 0.5121, 0.9552], ["O", 0.2115, 0.5016, 0.6579], ["O", 0.964, 0.3342, 0.7491], ["Hf", 0.3224, 0.8159, 0.6731], ["O", 0.4529, 0.4951, 0.4991], ["Ti", 0.8945, 0.7376, 0.5571], ["O", 0.6384, 0.9999, 0.6743], ["Hf", 0.4689, 0.0143, 0.8169], ["O", 0.874, 0.8818, 0.9845], ["O", 0.6297, 0.4934, 0.8501], ["O", 0.1253, 0.1275, 0.4675], ["Ti", 0.4146, 0.7639, 0.7676], ["O", 0.3445, 0.9062, 0.7358], ["O", 0.7643, 0.9613, 0.757], ["Ti", 0.6039, 0.1619, 0.5369], ["O", 0.4055, 0.9403, 0.635], ["O", 0.5471, 0.1269, 0.765], ["O", 0.4712, 0.1874, 0.8508], ["Hf", 0.9467, 0.1259, 0.7218], ["Ti", 0.5596, 0.3407, 0.8372], ["O", 0.0173, 0.6046, 0.7698], ["O", 0.0455, 0.7338, 0.9549], ["O", 0.6603, 0.8105, 0.6013], ["O", 0.8262, 0.5917, 0.5747], ["O", 0.9311, 0.8363, 0.6107], ["O", 0.7397, 0.197, 0.4993], ["O", 0.8661, 0.3649, 0.9862], ["O", 0.9012, 0.2933, 0.8762], ["O", 0.6859, 0.2943, 0.5796], ["Hf", 0.777, 0.9355, 0.6291], ["O", 0.7948, 0.7833, 0.5079], ["O", 0.8863, 0.372, 0.4678], ["O", 0.9237, 0.2347, 0.665], ["O", 0.8161, 0.0846, 0.5943], ["Ti", 0.5895, 0.7112, 0.6431], ["O", 0.3299, 0.7449, 0.8943], ["O", 0.2597, 0.3093, 0.5037], ["Hf", 0.5967, 0.1195, 0.9084], ["O", 0.2172, 0.0364, 0.9554], ["Ti", 0.7186, 0.1283, 0.7787], ["Ti", 0.9623, 0.7476, 0.7778], ["O", 0.3678, 0.3702, 0.9859], ["O", 0.7362, 0.7799, 0.6807], ["O", 0.1739, 0.9609, 0.6769], ["Ti", 0.4982, 0.07, 0.6455], ["O", 0.6078, 0.5519, 0.6339], ["O", 0.3826, 0.1383, 0.6908], ["O", 0.3704, 0.8791, 0.989], ["O", 0.623, 0.7786, 0.8579], ["O", 0.1548, 0.7389, 0.6544], ["O", 0.7033, 0.5041, 0.9491], ["O", 0.0034, 0.776, 0.7168], ["O", 0.1959, 0.4802, 0.7457], ["O", 0.4889, 0.2659, 0.5238], ["O", 0.9311, 0.5248, 0.9148], ["O", 0.5811, 0.2526, 0.6632], ["O", 0.9068, 0.1285, 0.7967], ["Ti", 0.1469, 0.6064, 0.5383], ["O", 0.0722, 0.043, 0.8706], ["Ti", 0.9302, 0.4979, 0.608], ["O", 0.7799, 0.7133, 0.7826], ["O", 0.1038, 0.8251, 0.8109], ["Hf", 0.6954, 0.5458, 0.7859], ["Hf", 0.3814, 0.4954, 0.7635], ["O", 0.1259, 0.6258, 0.8663], ["Ti", 0.016, 0.9875, 0.8182], ["O", 0.0688, 0.5081, 0.4988], ["Hf", 0.1159, 0.6076, 0.7043], ["Ti", 0.4843, 0.8041, 0.895], ["Ti", 0.2967, 0.2531, 0.8321], ["Hf", 0.4883, 0.2714, 0.7207], ["O", 0.0561, 0.5912, 0.5918], ["O", 0.4446, 0.3856, 0.6003], ["O", 0.8465, 0.4704, 0.8234], ["O", 0.7863, 0.3996, 0.6412], ["Ti", 0.7159, 0.8629, 0.8177], ["O", 0.3002, 0.0897, 0.801], ["O", 0.7168, 0.0378, 0.9486], ["O", 0.1234, 0.291, 0.8137], ["O", 0.6313, 0.6316, 0.4693], ["O", 0.5532, 0.0303, 0.5009], ["O", 0.5047, 0.1865, 0.958], ["O", 0.5373, 0.7529, 0.9499], ["Hf", 0.7815, 0.4375, 0.8921], ["Ti", 0.3778, 0.3928, 0.5375], ["O", 0.9684, 0.5118, 0.6757], ["O", 0.9511, 0.3473, 0.5807], ["Ti", 0.135, 0.1343, 0.9172], ["O", 0.551, 0.0929, 0.5908], ["O", 0.5645, 0.87, 0.7772], ["Ti", 0.9041, 0.3068, 0.8186], ["O", 0.3845, 0.877, 0.4684], ["O", 0.6649, 0.0264, 0.8365], ["O", 0.2548, 0.6951, 0.502], ["O", 0.7228, 0.2739, 0.8116], ["O", 0.8871, 0.8795, 0.8273], ["Hf", 0.2482, 0.0644, 0.7334], ["O", 0.6516, 0.2908, 0.892], ["Ti", 0.3542, 0.5141, 0.6338], ["O", 0.3035, 0.6763, 0.7233], ["O", 0.9118, 0.9857, 0.6781], ["O", 0.0733, 0.0119, 0.7587], ["Ti", 0.0742, 0.5945, 0.9223]]}, "structure_after_r2scan": {"lattice_angstrom": [[10.88, 0.0, 0.0], [0.0, 10.88, 0.0], [0.0, 0.0, 29.877]], "sites_fractional": [["Si", 0.0405, 0.0357, 0.4395], ["Si", 0.228, 0.2392, 0.4558], ["Si", 0.9848, 0.4756, 0.4534], ["Si", 0.2884, 0.7732, 0.4554], ["Si", 0.4895, 0.9825, 0.4561], ["Si", 0.7773, 0.2755, 0.455], ["Si", 0.533, 0.5263, 0.4525], ["Si", 0.7337, 0.7351, 0.4587], ["Si", 0.1261, 0.375, 0.4078], ["Si", 0.3801, 0.1311, 0.4141], ["Si", 0.1357, 0.8672, 0.4101], ["Si", 0.3835, 0.6276, 0.4093], ["Si", 0.6335, 0.3778, 0.4095], ["Si", 0.8732, 0.1302, 0.408], ["Si", 0.6293, 0.8751, 0.4113], ["Si", 0.8777, 0.6282, 0.4133], ["Si", 0.0033, 0.2518, 0.3621], ["Si", 0.2556, 0.0071, 0.3652], ["Si", 0.0002, 0.7496, 0.3653], ["Si", 0.2534, 0.5029, 0.3646], ["Si", 0.5022, 0.2526, 0.3655], ["Si", 0.7501, 0.9987, 0.3643], ["Si", 0.5048, 0.7534, 0.3635], ["Si", 0.7553, 0.505, 0.3642], ["Si", 0.125, 0.125, 0.3186], ["Si", 0.375, 0.375, 0.3186], ["Si", 0.125, 0.625, 0.3186], ["Si", 0.375, 0.875, 0.3186], ["Si", 0.625, 0.125, 0.3186], ["Si", 0.875, 0.375, 0.3186], ["Si", 0.625, 0.625, 0.3186], ["Si", 0.875, 0.875, 0.3186], ["Si", 0.0, 0.0, 0.2731], ["Si", 0.25, 0.25, 0.2731], ["Si", 0.0, 0.5, 0.2731], ["Si", 0.25, 0.75, 0.2731], ["Si", 0.5, 0.0, 0.2731], ["Si", 0.75, 0.25, 0.2731], ["Si", 0.5, 0.5, 0.2731], ["Si", 0.75, 0.75, 0.2731], ["Si", 0.125, 0.375, 0.2276], ["Si", 0.375, 0.125, 0.2276], ["Si", 0.125, 0.875, 0.2276], ["Si", 0.375, 0.625, 0.2276], ["Si", 0.625, 0.375, 0.2276], ["Si", 0.875, 0.125, 0.2276], ["Si", 0.625, 0.875, 0.2276], ["Si", 0.875, 0.625, 0.2276], ["Si", 0.0, 0.25, 0.1821], ["Si", 0.25, 0.0, 0.1821], ["Si", 0.0, 0.75, 0.1821], ["Si", 0.25, 0.5, 0.1821], ["Si", 0.5, 0.25, 0.1821], ["Si", 0.75, 0.0, 0.1821], ["Si", 0.5, 0.75, 0.1821], ["Si", 0.75, 0.5, 0.1821], ["Si", 0.125, 0.125, 0.1366], ["Si", 0.375, 0.375, 0.1366], ["Si", 0.125, 0.625, 0.1366], ["Si", 0.375, 0.875, 0.1366], ["Si", 0.625, 0.125, 0.1366], ["Si", 0.875, 0.375, 0.1366], ["Si", 0.625, 0.625, 0.1366], ["Si", 0.875, 0.875, 0.1366], ["Si", 0.9992, 0.0023, 0.0913], ["Si", 0.2442, 0.2508, 0.0926], ["Si", 0.9977, 0.5039, 0.0902], ["Si", 0.2496, 0.747, 0.0901], ["Si", 0.5004, 0.0018, 0.0916], ["Si", 0.7465, 0.2488, 0.0907], ["Si", 0.4999, 0.5005, 0.0896], ["Si", 0.7492, 0.7479, 0.09], ["Si", 0.1202, 0.3731, 0.0463], ["Si", 0.3649, 0.1221, 0.0488], ["Si", 0.1204, 0.8739, 0.0465], ["Si", 0.3727, 0.6213, 0.0423], ["Si", 0.6185, 0.368, 0.0439], ["Si", 0.8693, 0.121, 0.0453], ["Si", 0.6247, 0.8773, 0.0457], ["Si", 0.8696, 0.6218, 0.0418], ["Si", 0.9748, 0.2656, 0.0026], ["Si", 0.2667, 0.9767, 0.0026], ["Si", 0.9754, 0.7758, 0.0007], ["Si", 0.2641, 0.4703, 0.9999], ["Si", 0.4637, 0.2607, 0.0026], ["Si", 0.7664, 0.9787, 0.9981], ["Si", 0.479, 0.7755, 0.0019], ["Si", 0.7634, 0.4688, 0.9987], ["Ti", 0.6515, 0.8843, 0.7186], ["O", 0.0181, 0.7498, 0.5354], ["Ti", 0.1369, 0.3404, 0.7539], ["O", 0.5674, 0.3768, 0.7814], ["O", 0.7498, 0.1987, 0.7318], ["O", 0.1267, 0.2131, 0.7123], ["Ti", 0.8691, 0.4083, 0.6977], ["Ti", 0.0393, 0.8832, 0.6647], ["O", 0.3658, 0.8446, 0.8138], ["O", 0.5092, 0.7928, 0.6947], ["O", 0.2361, 0.2288, 0.89], ["O", 0.4146, 0.7304, 0.6213], ["O", 0.5271, 0.6158, 0.7691], ["O", 0.3136, 0.6269, 0.7969], ["O", 0.7478, 0.4711, 0.7306], ["Ti", 0.8456, 0.264, 0.608], ["O", 0.4646, 0.4151, 0.7089], ["O", 0.2941, 0.5318, 0.5594], ["Ti", 0.6145, 0.3958, 0.6206], ["O", 0.0338, 0.2055, 0.9576], ["O", 0.3914, 0.3887, 0.8345], ["Ti", 0.2452, 0.722, 0.8385], ["O", 0.3056, 0.2787, 0.7656], ["O", 0.4847, 0.9537, 0.888], ["O", 0.195, 0.5145, 0.9548], ["O", 0.2608, 0.5381, 0.6536], ["O", 0.9585, 0.3367, 0.7484], ["Hf", 0.3229, 0.8471, 0.6697], ["O", 0.4757, 0.4629, 0.4973], ["Ti", 0.8689, 0.7627, 0.5591], ["O", 0.6346, 0.0128, 0.6771], ["Hf", 0.4703, 0.0024, 0.8175], ["O", 0.8723, 0.8773, 0.9855], ["O", 0.6371, 0.4852, 0.8545], ["O", 0.1267, 0.1275, 0.4682], ["Ti", 0.4165, 0.7574, 0.7625], ["O", 0.3586, 0.9313, 0.7329], ["O", 0.7651, 0.9544, 0.7583], ["Ti", 0.6058, 0.1528, 0.5387], ["O", 0.4016, 0.9791, 0.631], ["O", 0.5528, 0.118, 0.7708], ["O", 0.472, 0.1762, 0.8544], ["Hf", 0.9475, 0.1402, 0.724], ["Ti", 0.5655, 0.3306, 0.8437], ["O", 0.0361, 0.5992, 0.7643], ["O", 0.0457, 0.7344, 0.9553], ["O", 0.6835, 0.8224, 0.5976], ["O", 0.8369, 0.6105, 0.578], ["O", 0.9263, 0.8579, 0.6123], ["O", 0.7234, 0.2085, 0.4983], ["O", 0.868, 0.3621, 0.9858], ["O", 0.9118, 0.2884, 0.8795], ["O", 0.6906, 0.3084, 0.5774], ["Hf", 0.7748, 0.9672, 0.6283], ["O", 0.7853, 0.7929, 0.5051], ["O", 0.8813, 0.3759, 0.4699], ["O", 0.9052, 0.252, 0.6688], ["O", 0.8544, 0.1042, 0.5944], ["Ti", 0.5903, 0.7343, 0.6388], ["O", 0.3569, 0.7182, 0.8864], ["O", 0.2605, 0.3116, 0.5016], ["Hf", 0.5903, 0.1086, 0.911], ["O", 0.2171, 0.0287, 0.9545], ["Ti", 0.7269, 0.1193, 0.7873], ["Ti", 0.9722, 0.7389, 0.7745], ["O", 0.3686, 0.3683, 0.986], ["O", 0.734, 0.7932, 0.6794], ["O", 0.1762, 0.9795, 0.6772], ["Ti", 0.5091, 0.0908, 0.6439], ["O", 0.5835, 0.5716, 0.6319], ["O", 0.4176, 0.155, 0.6951], ["O", 0.3726, 0.8767, 0.9891], ["O", 0.6382, 0.7626, 0.858], ["O", 0.1581, 0.7621, 0.6498], ["O", 0.7081, 0.5029, 0.9502], ["O", 0.0099, 0.7824, 0.715], ["O", 0.2176, 0.4772, 0.736], ["O", 0.4669, 0.2348, 0.5408], ["O", 0.9364, 0.5233, 0.9146], ["O", 0.6034, 0.2596, 0.6564], ["O", 0.9095, 0.1283, 0.7963], ["Ti", 0.1351, 0.6237, 0.5356], ["O", 0.0732, 0.0369, 0.8696], ["Ti", 0.9443, 0.5107, 0.6086], ["O", 0.791, 0.702, 0.7829], ["O", 0.1093, 0.8202, 0.8066], ["Hf", 0.6974, 0.5394, 0.7893], ["Hf", 0.3952, 0.4683, 0.7665], ["O", 0.1273, 0.6349, 0.8664], ["Ti", 0.0297, 0.9794, 0.8159], ["O", 0.06, 0.5207, 0.4975], ["Hf", 0.139, 0.6198, 0.6989], ["Ti", 0.504, 0.785, 0.8965], ["Ti", 0.2963, 0.2446, 0.8336], ["Hf", 0.5574, 0.2624, 0.7227], ["O", 0.0817, 0.5815, 0.5931], ["O", 0.4522, 0.4055, 0.5978], ["O", 0.8516, 0.461, 0.8245], ["O", 0.7872, 0.4283, 0.6405], ["Ti", 0.7257, 0.8512, 0.8165], ["O", 0.3016, 0.0828, 0.8052], ["O", 0.7111, 0.0293, 0.9508], ["O", 0.1124, 0.3018, 0.8143], ["O", 0.6308, 0.629, 0.4707], ["O", 0.5541, 0.027, 0.5018], ["O", 0.496, 0.176, 0.9594], ["O", 0.5437, 0.7451, 0.9535], ["Hf", 0.7874, 0.4283, 0.8954], ["Ti", 0.3806, 0.3847, 0.5362], ["O", 0.9863, 0.518, 0.6742], ["O", 0.9589, 0.3589, 0.5823], ["Ti", 0.131, 0.1272, 0.9178], ["O", 0.6184, 0.0711, 0.5946], ["O", 0.5685, 0.8577, 0.7773], ["Ti", 0.9217, 0.3041, 0.8221], ["O", 0.3834, 0.882, 0.469], ["O", 0.6685, 0.011, 0.838], ["O", 0.2423, 0.7134, 0.5012], ["O", 0.7277, 0.2594, 0.8203], ["O", 0.8946, 0.8772, 0.8244], ["Hf", 0.264, 0.0892, 0.7347], ["O", 0.6539, 0.2805, 0.8981], ["Ti", 0.3742, 0.5602, 0.6144], ["O", 0.2946, 0.7109, 0.7198], ["O", 0.9108, 0.0026, 0.68], ["O", 0.0844, 0.0286, 0.759], ["Ti", 0.0773, 0.597, 0.9224]]}, "definitions": "The barrier for holes is the channel's valence edge less the insulator's, and that for electrons is the insulator's conduction edge less the channel's. By our own rule, the glass's valence edge passes over one filled level for every 20 anions, which in oxides usually puts it 0.2 to 0.7 eV under the highest, and with nitrogen can put it further. Its conduction edge passes over up to as many empty levels that are spread over fewer than ten atoms.", "run_times": ["r²SCAN and HSE06 on the channel's crystal in our DFT code (8 atoms): 26 s on 16 vCPUs (Intel Xeon).", "melt, quench and vibrations of the glass with PET-MAD, 6 runs (102 atoms): 1,561 to 2,541 s each on 4 vCPUs (AMD EPYC).", "r²SCAN relaxation of the glass in our DFT code, 6 runs (102 atoms): 176 to 588 s each on 16 vCPUs (AMD EPYC).", "levels of the glass in our DFT code, once with HSE06 and twice with dielectric-dependent PBE0, 6 runs (102 atoms): 340 to 670 s each on 16 vCPUs (AMD EPYC).", "melt and quench of the insulator on the channel with PET-MAD, 10 runs (215 atoms): 969 to 2,404 s each on 16 vCPUs (AMD EPYC).", "r²SCAN relaxation of the stack in our DFT code, 10 runs (215 atoms): 167 to 380 s each on 16 vCPUs (AMD EPYC, Intel Xeon)."]}